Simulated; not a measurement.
{"formula": "CaMgRu2Ge2", "space_group": "P4mm", "property": "band gap", "method": {"name": "HSE06, without phonons or spin–orbit coupling", "program": "dft", "known_error": "In our tests HSE06 closed several narrow gaps, of up to 0.3 eV, and an optical one of 0.75 eV. A zero can also be false where the real crystal has a lower symmetry."}, "values": {"band_gap_eV": 0.0}, "structure": {"cell": {"a": 4.251, "c": 6.291}, "sites": [["Ca", "1a", 0, 0, 0], ["Mg", "1b", 0.5, 0.5, 0.3657], ["Ru", "2c", 0.5, 0, 0.6644], ["Ge", "1a", 0, 0, 0.4765], ["Ge", "1b", 0.5, 0.5, 0.8763]], "relaxed_in": "r²SCAN", "starting_structure": "a calculated one from the Open Quantum Materials Database"}, "ground_state": {"method": "r²SCAN", "program": "dft", "energy_above_hull_meV_per_atom": 16, "band_gap_eV": 0.0, "magnetic_order": "none"}, "run_times": {"this_property": ["HSE06 single point with band energies (6 atoms, 245 k-points, bands at 6 k-points): 1.8 min on 16 vCPUs (AMD EPYC)."]}}